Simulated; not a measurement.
{"formula": "CuAlSnS4", "space_group": "Imma", "property": "dielectric response", "method": {"name": "r²SCAN perturbation theory, at 0 K", "program": "dft", "known_error": "In our tests against measurements, in r²SCAN, electronic permittivities over 5, in transition metals' compounds, were typically 16% too high (12 crystals), and static ones under 20 in those compounds were 13% off (10, mostly measured at room temperature)."}, "notes": ["In our tests on crystals that have gaps under 1.5 eV and no Pb or Bi, the electronic permittivity was up to 40% off.", "Our six compounds of Cu had electronic permittivities 15 to 38% too high.", "The indices and the reflectance, at normal incidence, hold well below the gap and above the vibrations, and the polarisability is by Clausius and Mossotti's relation. A single permittivity is a mean over directions, and the single index and the reflectance follow from the mean electronic permittivity. The principal indices are listed lowest first, and the birefringence is their spread.", "Tensors have x along a and y in the plane of a and b, and a Born tensor is that of the atom at its site's listed position, with a row for each direction of the field. An element's sites are numbered in the structure's order.", "The listed frequencies are harmonic, at Γ and transverse, with each degenerate set given once. Stability away from Γ wasn't calculated.", "The values leave out spin–orbit coupling.", "The remaining notes are on the crystal's structure and ground state.", "r²SCAN puts Cu's and Ag's filled d levels too high, so such a compound's gap is typically 0.6 to 1.1 eV too narrow, and can close."], "caution": "Some of these results are doubtful; see the notes after them.", "structure": {"cell": {"a": 7.151, "b": 7.288, "c": 10.189}, "sites": [["Cu", "4e", 0, 0.25, 0.6333], ["Al", "4c", 0.25, 0.25, 0.25], ["Sn", "4a", 0, 0, 0], ["S", "8h", 0, 0.0212, 0.2492], ["S", "8i", 0.2493, 0.25, 0.4903]], "relaxed_in": "r²SCAN", "starting_structure": "a calculated one from the Materials Project"}, "values": {"static_permittivity": 12.7, "electronic_permittivity": 8.07, "ionic_permittivity": 4.6, "refractive_index": 2.84, "principal_refractive_indices": [2.79, 2.843, 2.888], "birefringence": 0.098, "reflectance_below_the_gap": 0.23, "electronic_polarisability_Å3_per_formula_unit": 22.3, "static_permittivity_tensor": [[12.2, 0, 0], [0, 13.3, 0], [0, 0, 12.5]], "electronic_permittivity_tensor": [[8.34, 0, 0], [0, 7.79, 0], [0, 0, 8.08]], "born_charges_e": [{"site": "Cu", "mean": 0.51, "tensor": [[0.43, 0, 0], [0, 0.64, 0], [0, 0, 0.45]]}, {"site": "Al", "mean": 3.04, "tensor": [[3.34, 0, 0.7], [0, 2.71, 0], [0.88, 0, 3.06]]}, {"site": "Sn", "mean": 3.98, "tensor": [[3.31, 0, 0], [0, 4.76, 0.71], [0, 0.58, 3.87]]}, {"site": "S1", "mean": -1.85, "tensor": [[-1.81, 0, 0], [0, -1.85, -0.05], [0, -0.22, -1.91]]}, {"site": "S2", "mean": -1.91, "tensor": [[-1.73, 0, -0.32], [0, -2.21, 0], [-0.15, 0, -1.79]]}], "infrared_active_frequencies_cm-1": [81, 95, 103, 106, 118, 138, 202, 207, 228, 264, 275, 280, 290, 304, 319, 332, 368, 377, 389, 391], "permittivity_that_each_adds": [0.03, 0.2, 0.08, 0.03, 0.0, 0.02, 0.65, 0.34, 0.01, 0.37, 0.44, 0.29, 0.3, 0.93, 0.0, 0.49, 0.04, 0.06, 0.02, 0.28], "other_optical_frequencies_cm-1": [78, 107, 108, 108, 177, 199, 199, 211, 220, 232, 264, 275, 278, 279, 316, 326, 328, 332, 381], "highest_polar_longitudinal_frequency_cm-1": 419}, "ground_state": {"method": "r²SCAN", "program": "dft", "energy_above_hull_meV_per_atom": 0, "magnetic_order": "none"}, "notes_on_the_results": {"notes": ["The k-mesh may be coarse for the vibrations. It wasn't refined further, since a small error in their forces would change the static permittivity by under 4%.", "The least direct gap is only 0.87 eV in r²SCAN, whose gaps are usually too narrow, so the electronic permittivity and the figures that grow with it may be too large. In our tests r²SCAN's ε∞ was 7% above measurement in GaAs, but 29% in Cu₂O, whose band edge has d states.", "Of the 4.60 that the ions add to the mean permittivity, 0.93 comes from the vibration at 304 cm⁻¹ (kinetic energy 61% Al and 38% S), 0.65 from that at 202 cm⁻¹ (39% S, 27% Sn and 26% Cu) and 0.49 from that at 332 cm⁻¹ (73% Al and 21% S). The lowest vibration that adds 0.1 or more is at 95 cm⁻¹ (52% Cu, 38% Sn and 10% S), and adds 0.20. The polar vibrations' mean frequency, weighted by what each adds and taken over inverse squares, is 221 cm⁻¹.", "The lowest optical vibration's kinetic energy is 82% Sn and 15% S, and the highest one's 55% Al and 37% S.", "The structure's symmetry forbids piezoelectricity."]}, "run_times": {"this_property": ["r²SCAN DFPT Γ-point phonons, permittivity and Born charges with their ground state (14 atoms, 108 k-points, 432-point k-mesh for the density and further k-points of its own for the field's response): 7.5 min on 4 vCPUs (Intel Xeon 6975P-C)."]}}